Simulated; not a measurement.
{"material": "amorphous Al₅₉P₂₃Si₁₈ oxide", "family": "silicate glasses and oxynitrides", "design": {"base": "Al", "second": "Si", "second_percent": 18, "third": "P", "third_percent": 23, "fourth": null, "fourth_percent": 0, "nitrogen": 0}, "nominal_atomic_percent": {"Al": 20.92, "O": 64.54, "P": 8.16, "Si": 6.38}, "method": "The learned potential PET-MAD-S 1.6 cooled 6 melts of about 97 atoms (starting temperature 3400 to 4500 K) at 75 to 99 K/ps, with its pressure corrected to DFT's, to 45% of their starting temperature, and then to 300 K in a few ps. r²SCAN+rVV10 then relaxed each glass's atoms and volume at 0 K. Springs kept the hot anions from pairing. So fast a quench leaves more disorder than a real glass has, and the composition may really crystallise or unmix. VASP then calculated the cells in r²SCAN+rVV10 at one k-point, without spin. A learned potential proposes how the ions follow a strain or a field, and directions in which it slides are pinned. That can leave one cell's modulus a fifth too high. The moduli are Voigt's averages, an upper bound. Neighbours are counted within 1.32 times the cation's usual distance to its three nearest anions, and their means are over the cations. The mean bond length averages each kind of bond's median. The formation energy is from the elements' crystals and molecules, with no correction. The electrons' responses are plain r²SCAN's. The spectrum is of independent electrons on a finer mesh, with the empty bands raised by HSE06's shift. Tauc's line is fitted where α is 30,000 to 200,000 per cm, and no gap is given where it ends well below the cells' lowest transitions. The index is at 633 nm, from ε∞ in a finite field, with that spectrum's dispersion.", "check_against_measurements": {"summary": "Against measurements on dense films and bulk glasses of oxides and oxynitrides, this method's mean error, and its root-mean-square error in a change, were: density 1% low and 5% (45 cases); Young's modulus 18% low and 21% (29 cases); index 1% high and 3% (34 cases); dielectric constant κ 3% low and 37% (76 cases); Tauc gap 13% low and 23% (31 cases, and 1 with no value). Over amorphous materials of all sorts, they were 1% high and 2% for 50 bond lengths, and 1% high and 13% for 53 coordination numbers. No formation energy or thermal conductivity was compared.", "properties": {"density": {"bar": "met", "least_change_taken_as_resolved": "12%"}, "Young's modulus": {"bar": "missed, with an error in a change of 21% (23% among films), against a bar of 11% and 64% for predicting no change", "least_change_taken_as_resolved": "26%"}, "refractive index": {"bar": "missed, with an error in a change of 4.1% among films, against a bar of 3.5% and 19% for predicting no change", "least_change_taken_as_resolved": "7%"}, "dielectric constant κ": {"bar": "missed, with an error in a change of 37% (45% among films), against a bar of 15% and 90% for predicting no change", "least_change_taken_as_resolved": "45%"}, "Tauc gap": {"bar": "missed, with an error in a change of 23%, against a bar of 9% and 39% for predicting no change", "least_change_taken_as_resolved": "26%"}, "mean bond length": {"bar": "missed, with an error in a change of 2.7% among films, against a bar of 2% and 22% for predicting no change", "least_change_taken_as_resolved": "4%"}, "mean coordination number": {"bar": "missed, with an error in a change of 13% (15% among films), against a bar of 10% and 69% for predicting no change", "least_change_taken_as_resolved": "17%"}}}, "density_g_per_cm3": {"mean": 2.734, "standard_error": 0.039, "cells": 6}, "youngs_modulus_gpa": {"mean": 95.466, "standard_error": 3.365, "cells": 6}, "refractive_index": {"mean": 1.563, "standard_error": 0.011, "cells": 4}, "static_dielectric_constant": {"mean": 6.083, "standard_error": 0.279, "cells": 4}, "tauc_gap_ev": {"mean": 6.564, "standard_error": 0.164, "cells": 4}, "mean_coordination": {"mean": 4.28, "standard_error": 0.013, "cells": 6}, "mean_bond_length_angstrom": {"mean": 1.708, "standard_error": 0.002, "cells": 6}, "formation_energy_ev_per_atom": {"mean": -2.956, "standard_error": 0.004, "cells": 6}, "neighbours": {"Al": {"O": {"number": 4.475, "median_distance_angstrom": 1.795}}, "O": {"Al": {"number": 1.448, "median_distance_angstrom": 1.795}, "P": {"number": 0.509, "median_distance_angstrom": 1.526}, "Si": {"number": 0.393, "median_distance_angstrom": 1.625}}, "P": {"O": {"number": 4.0, "median_distance_angstrom": 1.526}}, "Si": {"O": {"number": 4.0, "median_distance_angstrom": 1.625}}}, "spectrum": {"note": "Near and below the gap it includes the defect states that so fast a quench leaves.", "photon_energy_ev": [5.6, 6.1, 6.6, 7.1, 7.6, 8.1, 8.6, 9.1, 9.6], "epsilon_2": [0.002, 0.01, 0.032, 0.09, 0.165, 0.28, 0.441, 0.692, 0.912]}, "notes_on_the_results": {"remarks": ["HSE06's highest filled and lowest empty levels at Γ, which may be a defect's, lie 6.09, 5.95, 5.64, 5.65 eV apart in the cells. It puts the six levels on each side of the gap 1.15 eV further apart, on average, than r²SCAN does.", "Tauc's line is fitted to the cells' mean r²SCAN spectrum of independent electrons, raised by that much, where α is 30,000 to 200,000 cm⁻¹. α first reaches 10,000 cm⁻¹ at 6.90 eV and 100,000 cm⁻¹ at 8.55 eV.", "The cells' own indices are 1.562, 1.568, 1.587, 1.534, and those cells' mean density is 2.699 g/cm³."]}, "run_times": ["melt and quench on the learned potential PET-MAD-S 1.6 (with VASP's single points, to correct its pressure), 6 runs (96 to 104 atoms): 4,772 to 5,291 s each on 4 vCPUs (Intel Xeon).", "r²SCAN+rVV10 relaxation in VASP, 6 runs (96 to 104 atoms): 235 to 337 s each on 16 vCPUs (AMD EPYC).", "r²SCAN response to a field in VASP, 4 runs (96 to 104 atoms): 905 to 1,667 s each on 16 vCPUs (AMD EPYC).", "r²SCAN+rVV10 force constants in VASP, 4 runs (96 to 104 atoms): 578 to 780 s each on 16 vCPUs (AMD EPYC).", "r²SCAN+rVV10 elastic constants in VASP, 6 runs (96 to 104 atoms): 615 to 1,275 s each on 16 vCPUs (AMD EPYC, Intel Xeon).", "HSE06 levels in VASP, 4 runs (96 to 104 atoms): 124 to 223 s each on 16 vCPUs (AMD EPYC).", "r²SCAN optical spectrum in VASP, 4 runs (96 to 104 atoms): 326 to 552 s each on 16 vCPUs (AMD EPYC).", "r²SCAN response to a field in VASP (again, by damped steps, as the Born charges had missed their sum rule) (96 atoms): 1,561 s on 16 vCPUs (AMD EPYC)."]}